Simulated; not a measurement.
{"material": "amorphous Ti₀.₈Y₀.₂O₁.₆₃N₀.₁₈ on 4H-SiC", "family": "amorphous insulators on GaN and silicon carbide", "design": {"channel": "4H-SiC", "host": "Ti", "guest": "Y", "share": 0.2, "nitrogen": 0.1}, "what": "one cell of amorphous Ti₀.₈Y₀.₂O₁.₆₃N₀.₁₈", "formula": "Ti30Y7N7O60", "method": "Quenched from the melt with the learned potential PET-MAD, which also gave the vibrations, and relaxed with its cell in r²SCAN (our DFT code). The gap with vibrations is from one snapshot, so its difference from the gap at rest is noisy. A gap is at Γ. It passes over one filled level for every 20 anions, and up to as many empty ones that are spread over fewer than ten atoms. The optical permittivity is from r²SCAN in VASP.", "check_against_measurements": {"summary": "Barriers for holes were compared with 18 photoemission values from three groups, mostly of simple oxides on GaN. A change of insulator within one group's values was 0.63 eV off, against 1.03 eV for predicting no change, but among the metal oxides alone it was hardly better than predicting no change. Barriers for electrons failed the same check (1.6 eV off, no better than no change), and oxynitrides, the interface's own dipole and the other properties are unchecked.", "properties": {"barrier for holes": {"bar": "missed, with an error in a change of 0.63 eV, where 0.5 was allowed and predicting no change gives 1.03", "least_change_taken_as_resolved": "0.65 eV"}}, "failed": {"barrier for electrons": "an error in a change of 1.63 eV, against a bar of 0.50 and 1.60 for predicting no change"}}, "known_limit": "Against 12 measured cases on GaN and SiC, ten of this method's conduction edges were within about 0.8 eV, as often high as low. MgO's was about 3 eV too low, and that of an oxide of Al and Ti 1.5 eV too high. So a change in the barrier for electrons between insulators was no better than predicting none.", "caveats": ["By our own rule, a cell is partly crystallised if its cations' strongest Bragg peak is over half a perfect crystal's. Glassy ones have 0.15 to 0.4 of it, and some lie between.", "The hybrid's gaps of these glasses can miss those of real films by about 2 eV either way. Silica's is 9.9 eV against a measured 8.9 (Afanas'ev and Stesmans, 2000), and MgO's barriers on GaN are 2.3 eV for holes and 0.1 for electrons, against a measured 1.2 and 2.8 (Supardan and colleagues, 2019)."], "quench_ps": 13.8, "partly_crystallised": false, "gap_ev": {"r2scan": 2.873, "hse06": 3.942, "dielectric_dependent_pbe0": 4.294, "dielectric_dependent_pbe0_with_vibrations": 3.98}, "cations": {"Ti": {"anions_around": 5.533, "median_bond_angstrom": 1.942}, "Y": {"anions_around": 6.714, "median_bond_angstrom": 2.323}}, "largest_force_left_ev_angstrom": 0.979, "structure_from_learned_potential": {"lattice_angstrom": [[11.136, 0.0, 0.0], [0.0, 11.136, 0.0], [0.0, 0.0, 11.136]], "sites_fractional": [["Ti", 0.4857, 0.047, 0.7215], ["O", 0.6572, 0.4022, 0.4746], ["O", 0.9006, 0.7486, 0.5287], ["Ti", 0.1635, 0.959, 0.7319], ["O", 0.3143, 0.0162, 0.6862], ["N", 0.916, 0.4165, 0.4991], ["O", 0.3181, 0.2027, 0.4678], ["Y", 0.6243, 0.4756, 0.8567], ["O", 0.6639, 0.0864, 0.79], ["O", 0.6632, 0.6414, 0.7552], ["O", 0.028, 0.3018, 0.3042], ["O", 0.0563, 0.559, 0.6247], ["O", 0.244, 0.3214, 0.2459], ["O", 0.8609, 0.7331, 0.0819], ["Ti", 0.0805, 0.3938, 0.5671], ["Ti", 0.135, 0.6418, 0.7392], ["Y", 0.453, 0.7218, 0.1735], ["O", 0.1973, 0.5788, 0.8844], ["Ti", 0.3598, 0.1915, 0.9979], ["Ti", 0.807, 0.976, 0.7954], ["O", 0.8086, 0.0474, 0.9598], ["Ti", 0.6382, 0.1047, 0.9554], ["Ti", 0.94, 0.1219, 0.036], ["O", 0.6127, 0.9745, 0.0683], ["N", 0.133, 0.1327, 0.7573], ["O", 0.8054, 0.9292, 0.1838], ["O", 0.8771, 0.2201, 0.6723], ["Ti", 0.2643, 0.1854, 0.6299], ["O", 0.0877, 0.2287, 0.0438], ["O", 0.4309, 0.467, 0.8232], ["O", 0.2096, 0.0758, 0.2977], ["O", 0.6877, 0.93, 0.3972], ["Ti", 0.9585, 0.8535, 0.1534], ["Ti", 0.5441, 0.283, 0.1617], ["O", 0.6418, 0.7778, 0.2073], ["Y", 0.0149, 0.5947, 0.0071], ["N", 0.0942, 0.218, 0.5315], ["O", 0.9609, 0.9854, 0.7509], ["Ti", 0.1109, 0.2617, 0.8569], ["Ti", 0.6397, 0.4869, 0.3335], ["O", 0.2628, 0.3028, 0.9163], ["Ti", 0.1426, 0.7073, 0.2783], ["Ti", 0.3115, 0.4837, 0.969], ["Ti", 0.7928, 0.3494, 0.0839], ["Y", 0.7962, 0.7648, 0.3535], ["O", 0.4357, 0.3465, 0.0505], ["Ti", 0.1003, 0.3461, 0.1582], ["N", 0.66, 0.2577, 0.0098], ["O", 0.4005, 0.5829, 0.0462], ["Ti", 0.3522, 0.4583, 0.6747], ["Ti", 0.1844, 0.8995, 0.0331], ["Ti", 0.7139, 0.8239, 0.068], ["Ti", 0.174, 0.2239, 0.3738], ["O", 0.1812, 0.4232, 0.4519], ["O", 0.3107, 0.8668, 0.1421], ["O", 0.1092, 0.9813, 0.563], ["O", 0.8624, 0.2079, 0.1424], ["O", 0.6309, 0.1507, 0.2565], ["O", 0.4963, 0.349, 0.307], ["O", 0.1685, 0.7692, 0.4327], ["O", 0.1144, 0.7956, 0.6727], ["O", 0.0343, 0.9833, 0.0722], ["N", 0.7904, 0.5629, 0.3353], ["O", 0.7361, 0.9096, 0.6601], ["O", 0.0194, 0.3881, 0.7817], ["O", 0.1956, 0.8777, 0.8762], ["O", 0.7061, 0.1842, 0.5166], ["Ti", 0.0496, 0.8309, 0.5166], ["O", 0.543, 0.0419, 0.5729], ["O", 0.5852, 0.7325, 0.9833], ["Y", 0.5156, 0.2459, 0.4899], ["O", 0.4671, 0.1195, 0.9001], ["O", 0.9385, 0.4395, 0.1444], ["O", 0.5181, 0.5922, 0.3194], ["O", 0.5059, 0.8886, 0.7773], ["O", 0.2621, 0.0604, 0.0447], ["O", 0.4244, 0.2175, 0.6759], ["O", 0.4702, 0.9568, 0.2818], ["O", 0.7582, 0.8415, 0.8856], ["O", 0.94, 0.2132, 0.8965], ["O", 0.1679, 0.4736, 0.0759], ["O", 0.9754, 0.6469, 0.8212], ["Ti", 0.6286, 0.994, 0.2447], ["Ti", 0.8688, 0.334, 0.8037], ["O", 0.2847, 0.6008, 0.6641], ["O", 0.4267, 0.4312, 0.5353], ["O", 0.4303, 0.1524, 0.1513], ["N", 0.1004, 0.7614, 0.1082], ["Ti", 0.7841, 0.3313, 0.5626], ["O", 0.9843, 0.825, 0.3128], ["Ti", 0.9306, 0.4701, 0.3321], ["Ti", 0.9899, 0.107, 0.609], ["Y", 0.3445, 0.4739, 0.3517], ["Ti", 0.7174, 0.0164, 0.5321], ["N", 0.7522, 0.4153, 0.709], ["O", 0.6755, 0.4114, 0.1806], ["O", 0.2216, 0.3485, 0.6848], ["O", 0.8125, 0.438, 0.941], ["Ti", 0.6148, 0.7796, 0.8273], ["O", 0.8864, 0.0305, 0.5093], ["O", 0.0497, 0.579, 0.306], ["Y", 0.8628, 0.6058, 0.6644], ["Ti", 0.3356, 0.0241, 0.208], ["O", 0.2891, 0.6438, 0.2654]]}, "structure_after_r2scan": {"lattice_angstrom": [[11.066, 0.381, 0.114], [0.381, 10.901, -0.001], [0.114, -0.001, 11.431]], "sites_fractional": [["Ti", 0.4968, 0.0597, 0.7211], ["O", 0.6599, 0.3862, 0.4686], ["O", 0.9022, 0.7503, 0.5227], ["Ti", 0.173, 0.9548, 0.7442], ["O", 0.3259, 0.0118, 0.6972], ["N", 0.9077, 0.4261, 0.505], ["O", 0.3207, 0.1922, 0.47], ["Y", 0.6262, 0.5312, 0.8445], ["O", 0.6383, 0.1107, 0.7996], ["O", 0.6921, 0.6738, 0.7162], ["O", 0.0309, 0.3062, 0.3034], ["O", 0.0737, 0.5682, 0.6177], ["O", 0.2533, 0.3311, 0.2614], ["O", 0.8578, 0.7334, 0.0685], ["Ti", 0.0692, 0.4013, 0.5633], ["Ti", 0.1363, 0.6422, 0.7431], ["Y", 0.435, 0.7173, 0.2033], ["O", 0.1973, 0.5608, 0.8793], ["Ti", 0.3266, 0.1885, 0.0115], ["Ti", 0.8218, 0.0337, 0.799], ["O", 0.8499, 0.1656, 0.9123], ["Ti", 0.592, 0.0592, 0.9563], ["Ti", 0.9892, 0.169, 0.0213], ["O", 0.5681, 0.9374, 0.0712], ["N", 0.1327, 0.1415, 0.763], ["O", 0.773, 0.9362, 0.1595], ["O", 0.8596, 0.1918, 0.6886], ["Ti", 0.2665, 0.1668, 0.6223], ["O", 0.142, 0.2145, 0.0777], ["O", 0.4459, 0.4661, 0.8283], ["O", 0.1986, 0.0796, 0.3065], ["O", 0.702, 0.9151, 0.3938], ["Ti", 0.9363, 0.8717, 0.1225], ["Ti", 0.5174, 0.2605, 0.174], ["O", 0.6399, 0.7507, 0.2015], ["Y", 0.0219, 0.591, 0.0048], ["N", 0.0898, 0.2209, 0.533], ["O", 0.9766, 0.9863, 0.767], ["Ti", 0.1313, 0.2998, 0.815], ["Ti", 0.6349, 0.4666, 0.3251], ["O", 0.2662, 0.3086, 0.9059], ["Ti", 0.1294, 0.7339, 0.2696], ["Ti", 0.3318, 0.486, 0.977], ["Ti", 0.7506, 0.294, 0.0643], ["Y", 0.8247, 0.7458, 0.3437], ["O", 0.4161, 0.339, 0.06], ["Ti", 0.1226, 0.3584, 0.1633], ["N", 0.6316, 0.1849, 0.0512], ["O", 0.4119, 0.5987, 0.0445], ["Ti", 0.3619, 0.4436, 0.6863], ["Ti", 0.1759, 0.8872, 0.0303], ["Ti", 0.6967, 0.8024, 0.0641], ["Ti", 0.1727, 0.2333, 0.3771], ["O", 0.1693, 0.4225, 0.4443], ["O", 0.2615, 0.8481, 0.1832], ["O", 0.138, 0.9933, 0.582], ["O", 0.8883, 0.219, 0.1327], ["O", 0.5894, 0.1242, 0.2914], ["O", 0.4902, 0.3428, 0.3175], ["O", 0.1371, 0.8046, 0.419], ["O", 0.1174, 0.8005, 0.6763], ["O", 0.0271, 0.9923, 0.0398], ["N", 0.7809, 0.5394, 0.3212], ["O", 0.7569, 0.9269, 0.6831], ["O", 0.9932, 0.3842, 0.7307], ["O", 0.204, 0.8584, 0.8768], ["O", 0.7309, 0.166, 0.5063], ["Ti", 0.0346, 0.8484, 0.5333], ["O", 0.5641, 0.0332, 0.5754], ["O", 0.6455, 0.7153, 0.9356], ["Y", 0.5251, 0.226, 0.4783], ["O", 0.4354, 0.1099, 0.9095], ["O", 0.9695, 0.46, 0.1515], ["O", 0.5104, 0.5828, 0.3312], ["O", 0.527, 0.8971, 0.7912], ["O", 0.2736, 0.0221, 0.0521], ["O", 0.4221, 0.2119, 0.6728], ["O", 0.456, 0.9202, 0.2799], ["O", 0.7487, 0.93, 0.9107], ["O", 0.0014, 0.3191, 0.9313], ["O", 0.1926, 0.4805, 0.0813], ["O", 0.9769, 0.6391, 0.8164], ["Ti", 0.6153, 0.9684, 0.2519], ["Ti", 0.86, 0.3193, 0.8101], ["O", 0.2931, 0.5912, 0.6688], ["O", 0.433, 0.4167, 0.5465], ["O", 0.3998, 0.1433, 0.162], ["N", 0.0852, 0.7592, 0.0941], ["Ti", 0.7845, 0.3316, 0.5655], ["O", 0.9681, 0.8547, 0.2736], ["Ti", 0.9387, 0.4737, 0.3164], ["Ti", 0.006, 0.1091, 0.6157], ["Y", 0.3412, 0.4764, 0.3771], ["Ti", 0.7373, 0.0026, 0.5279], ["N", 0.7522, 0.4164, 0.7093], ["O", 0.6596, 0.3776, 0.1764], ["O", 0.2213, 0.347, 0.6742], ["O", 0.7591, 0.4034, 0.9399], ["Ti", 0.6701, 0.8193, 0.7949], ["O", 0.919, 0.997, 0.5245], ["O", 0.0103, 0.6207, 0.318], ["Y", 0.8743, 0.5925, 0.6515], ["Ti", 0.3158, 0.0061, 0.2168], ["O", 0.2677, 0.6343, 0.2771]]}, "run_times": ["r²SCAN and HSE06 on the channel's crystal in our DFT code (8 atoms): 8 s on 16 vCPUs (Intel Xeon).", "melt, quench and vibrations of the glass with PET-MAD, 6 runs (104 atoms): 1,960 to 2,512 s each on 4 vCPUs (AMD EPYC).", "r²SCAN relaxation of the glass in our DFT code, 6 runs (104 atoms): 264 to 847 s each on 16 vCPUs (Intel Xeon).", "levels of the glass in our DFT code, once with HSE06 and twice with dielectric-dependent PBE0, 6 runs (104 atoms): 392 to 1,032 s each on 16 vCPUs (Intel Xeon).", "melt and quench of the insulator on the channel with PET-MAD, 10 runs (278 atoms): 1,164 to 3,029 s each on 16 vCPUs (AMD EPYC).", "r²SCAN relaxation of the stack in our DFT code, 10 runs (374 atoms): 220 to 716 s each on 16 vCPUs (Intel Xeon)."]}